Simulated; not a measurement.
{"formula": "CdAlCl4", "space_group": "P-1", "property": "one free layer's structure and bands, and the energy to peel it off the crystal", "method": {"name": "r²SCAN+rVV10, with HSE06 for the gap that is marked so", "program": "dft", "known_error": "In our tests its exfoliation energies lay within the wide scatter of measurements for three crystals and 35% under the one measurement for a fourth, the gaps of 11 monolayers were on average a fifth narrower than tunnelling spectra give on a substrate (which itself narrows them), and the ionisation energies of three dichalcogenides were within 0.15 eV of the usual values on a substrate, so that with the narrow gaps their affinities came out 0.4 to 0.6 eV too large, while wide-gap BN's ionisation energy was 1.5 eV too small. Those tests were all without HSE06."}, "notes": ["The layer's values leave out spin–orbit coupling.", "The shortest contact between the crystal's layers is Cl–Cl.", "The layer was relaxed with about 14 Å of vacuum between its images, keeping its symmetry, and wasn't tested for distortions or unstable vibrations. Its cell is converged to about 0.3% by its stress, with any steps made between relaxations in fixed cells.", "The space group and the ground state are the bulk crystal's, as are the sizes of the errors in the later notes, though their warnings about the method hold for the layer too.", "The remaining notes are on the crystal's structure and ground state.", "The gap of a halide in r²SCAN+rVV10 is typically 25 to 35% too narrow, by our tests."], "caution": "Some of these results are doubtful; see the notes after them.", "values": {"exfoliation_energy_meV_per_Å2": 10.7, "exfoliation_energy_meV_per_atom": 32, "layer_band_gap_eV": 3.54, "layer_gap_is_direct": false, "layer_least_direct_gap_eV": 3.88, "layer_valence_top_at": "M", "layer_conduction_bottom_at": "Γ", "layer_band_gap_hse06_eV": 4.04, "layer_ionisation_energy_eV": 6.59, "layer_electron_affinity_eV": 3.05, "layer_magnetic_order": "none", "layer_thickness_between_outermost_nuclei_Å": 5.93, "layer_strain_when_freed_percent": {"least": 0.1, "greatest": 0.8}, "layer_spacing_in_the_crystal_Å": 9.01, "shortest_contact_between_layers_Å": 3.7}, "structure": {"free_layer": {"layer_group_in_its_standard_setting": "p-3", "cell": {"a": 6.435, "b": 6.435, "gamma": 120.0}, "columns": ["element", "x", "y", "height_Å"], "atoms": [["Cd", 0.0, 0.0, -1.3], ["Cd", 0.0, 0.0, 1.3], ["Al", 0.6667, 0.3333, -2.174], ["Al", 0.3333, 0.6667, 2.174], ["Cl", 0.3438, 0.3124, -2.966], ["Cl", 0.6876, 0.0314, -2.966], ["Cl", 0.9686, 0.6562, -2.966], ["Cl", 0.6667, 0.3333, -0.06], ["Cl", 0.3333, 0.6667, 0.06], ["Cl", 0.0314, 0.3438, 2.966], ["Cl", 0.3124, 0.9686, 2.966], ["Cl", 0.6562, 0.6876, 2.966]], "relaxed_in": "r²SCAN+rVV10"}, "bulk_crystal": {"cell": {"a": 6.383, "b": 6.413, "c": 9.267, "alpha": 76.61, "beta": 83.77, "gamma": 60.19}, "sites": [["Cd", "2i", 0.0101, 0.0444, 0.356], ["Al", "2i", 0.3345, 0.4158, 0.2578], ["Cl", "2i", 0.028, 0.7682, 0.1715], ["Cl", "2i", 0.3171, 0.1411, 0.1688], ["Cl", "2i", 0.3334, 0.3343, 0.4923], ["Cl", "2i", 0.3417, 0.5701, 0.8249]], "relaxed_in": "r²SCAN+rVV10", "starting_structure": "a calculated one from the Materials Project"}}, "ground_state": {"method": "r²SCAN+rVV10", "program": "dft", "energy_above_hull_meV_per_atom": 12, "magnetic_order": "none"}, "notes_on_the_results": {"notes": ["Where the edges lie is less sure than the gap, since other valleys may come close.", "In HSE06, by the DFT code, at the same positions and without spin–orbit coupling, the layer's gap is 4.04 eV, indirect by 0.39 eV. The crystal's gap in HSE06 is 3.85 eV."]}, "run_times": {"this_property": ["r²SCAN+rVV10 single point, 11 runs (12 atoms): from 10 s to 15 s (both of those: 48 k-points) on 4 vCPUs (AMD EPYC), summing to 2.4 min.", "r²SCAN+rVV10 relaxation in a fixed cell, 5 runs (12 atoms, 16 k-points, cell with vacuum): from 9 s (4 steps) to 12 s (5 steps) on 16 vCPUs (AMD EPYC), summing to 55 s.", "r²SCAN+rVV10 single point with band energies, 2 runs (12 atoms, 16 k-points, cell with vacuum): 8 s (bands at 26 k-points) and 17 s (bands at 112 k-points) on 16 vCPUs (AMD EPYC).", "HSE06 single point with band energies, 2 runs (12 atoms): 18 s (18 k-points, bands at 4 k-points) and 24 s (9 k-points, bands at 3 k-points, cell with vacuum) on 16 vCPUs (AMD EPYC).", "Together these used 42 vCPU-minutes."]}}